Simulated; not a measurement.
{"formula": "CsZn2SbBr8", "space_group": "R-3", "property": "refractive index and optical absorption", "method": {"name": "r²SCAN with spin–orbit coupling, by independent particles, with the shift that would give HSE06's gap without the coupling, and without excitons, local fields or phonons", "program": "dft", "known_error": "In our tests it missed 15 measured gaps of compounds of Tl, Pb or Bi by 0.4 eV on average, mostly too low, and eight refractive indices were 4% too high."}, "notes": ["Each transition is smeared by 0.1 eV, which limits how well an onset is placed.", "The onsets share the error of HSE06's gap. In our tests on 31 oxides and halides of Zn, Cd, Ga, In, Ge, Sn or Sb, HSE06's gap was nearly always narrower than the measured one, by 0.55 eV on average.", "The remaining notes are on the crystal's structure and ground state.", "The gap of a halide in r²SCAN+rVV10 is typically 25 to 35% too narrow, by our tests.", "With spin–orbit coupling a gap in r²SCAN+rVV10 is usually too narrow, so it needn't be nearer the real one than the gap without."], "caution": "The crystal's structure or ground state is in some doubt; see the notes after the results.", "values": {"refractive_index_at_long_wavelengths": 2.08, "electronic_permittivity": 4.31, "refractive_index_at_589_nm": 2.19, "refractive_index_at_589_nm_by_polarisation": {"across c": 2.19, "along c": 2.2}, "birefringence_at_long_wavelengths": 0.011, "birefringence_at_589_nm": 0.015, "abbe_number": 12, "onset_of_direct_absorption_at_1_per_μm_eV": 3.37, "onset_above_band_gap_eV": 0.12, "onset_of_direct_absorption_at_10_per_μm_eV": 3.5, "direct_absorption_at_589_nm_per_μm": 0, "efficiency_of_an_ideal_solar_cell_0.5_μm_thick_by_direct_absorption_percent": 1.8}, "structure": {"cell": {"a": 6.726, "c": 29.121}, "sites": [["Cs", "3a", 0, 0, 0], ["Zn", "6c", 0, 0, 0.2514], ["Sb", "3b", 0, 0, 0.5], ["Br", "6c", 0, 0, 0.3312], ["Br", "18f", -0.0006, 0.3174, 0.1109]], "relaxed_in": "r²SCAN+rVV10", "starting_structure": "a calculated one from the Alexandria database"}, "ground_state": {"method": "r²SCAN+rVV10", "program": "dft", "energy_above_hull_meV_per_atom": 41, "magnetic_order": "none"}, "notes_on_the_results": {"notes": ["Every transition is moved up by 0.62 eV, which without the coupling would make the least direct gap 3.64 eV, as in HSE06. The coupling narrows r²SCAN's least direct gap by 0.32 eV, to 2.71 eV, which the shift makes 3.33 eV. It narrows r²SCAN's band gap by 0.24 eV, and the same change turns the 3.50 eV in HSE06 into 3.26 eV.", "The polarisations' onsets lie close together: their spread, from where one reaches 1 per μm to where all do, is 0.01 eV.", "Up to 10 eV, the mean ε₂, smoothed by 0.1 eV, has peaks of 5.2 at 4.2 eV, 4.2 at 5.4 eV and 4.6 at 9.5 eV.", "Without the coupling, by the same functional and shift, absorption would reach 1 per μm at 3.64 eV, which is 0.14 eV above its band gap of 3.50 eV; the index at 589 nm would be 2.18; the Abbe number would be 12.6; a film's efficiency would be 0.7%.", "The remaining notes are on the crystal's structure and ground state.", "The crystal's relaxation moved far from the starting structure."]}, "run_times": {"this_property": ["r²SCAN single point, 2 runs (12 atoms): 11 s (32 k-points) and 19 s (108 k-points) on 4 vCPUs (Intel Xeon).", "r²SCAN single point with band energies (12 atoms, 32 k-points, bands at 52 k-points): 9 s on 16 vCPUs (Intel Xeon).", "r²SCAN single point with band energies (12 atoms, 32 k-points, bands at 18 k-points): 18 s on 4 vCPUs (Intel Xeon).", "HSE06 single point with band energies (12 atoms, 32 k-points, bands at 2 k-points): 32 s on 16 vCPUs (Intel Xeon).", "r²SCAN+SOC single point with band energies (12 atoms, 32 k-points, with a search for the band edges over many further k-points): 9 s on 16 vCPUs (Intel Xeon).", "r²SCAN+SOC single point with independent-particle optics (12 atoms, 49 k-points, 1,323-point k-mesh for the optics, 238 bands): 10 min on 16 vCPUs (Intel Xeon).", "r²SCAN single point with independent-particle optics (12 atoms, 49 k-points, 1,323-point k-mesh for the optics, 119 bands): 77 s on 16 vCPUs (Intel Xeon).", "r²SCAN single point with independent-particle optics (12 atoms, 49 k-points, 119 bands, k·p interpolation between the k-points): 97 s on 4 vCPUs (Intel Xeon).", "Together these used 3.5 vCPU-hours."]}}